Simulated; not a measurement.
{"formula": "Y5Te", "space_group": "Cm", "property": "orbital make-up of the electronic states", "method": {"name": "r²SCAN, with Löwdin's projections of the states", "program": "our DFT code", "known_error": "In our tests on 61 crystals, our DFT code and VASP agreed within 0.05 eV on a centre and 1 point on a share nine times in ten, but another choice of orbitals often changes a share by 10 to 60% of itself, and typically moves a centre by 0.1 eV, or by 0.3 for an early metal's d and 0.7 for a metal's p."}, "notes": ["Our DFT code projects the states on free atoms' orbitals, made orthogonal by Löwdin's method, and our own script averages over energy, so counts and shares are approximate.", "A shell's centre is the mean energy of the middle 80% of its filled states, over all its element's atoms, and its marks are the means around their 10% and 90% points. Its count includes its share of the bonds, so a formally empty shell has one too.", "Energies are from the Fermi level, and states are counted down to −17 eV. A shell may have gaps between its marks, so its centre is a mean and needn't be a level. Weight in a distant band can pull a mark far out, and the centre too.", "Densities of states are of both spins, and are converged to about 5%, except beside narrow peaks and in dips. Those at the Fermi level are averaged over about 0.1 eV, so beside a steep edge they take in its tail.", "The rest of the states lies in shells that aren't named, such as most elements' outer s, or in no orbital, as between the atoms. Most metals' empty p shells aren't projected on, so their neighbours' counts and shares take in part of that weight.", "The d shell of Y is wide enough to take in part of the neighbours' states, so its weight in the filled states and at the Fermi level can be too high.", "These states are calculated without spin–orbit coupling, which would split Te 5p.", "The remaining notes are on the crystal's structure and ground state.", "r²SCAN can give a metal moments that are too large, or that the real one lacks, and can choose the wrong order."], "caution": "The crystal's structure or ground state is in some doubt; see the notes after the results.", "structure": {"cell": {"a": 11.93, "b": 3.825, "c": 8.669, "beta": 101.34}, "sites": [["Y", "2a", 0, 0, 0], ["Y", "2a", -0.0466, 0, 0.5857], ["Y", "2a", 0.2501, 0, 0.7482], ["Y", "2a", 0.3538, 0, 0.258], ["Y", "2a", 0.6402, 0, 0.3698], ["Te", "2a", 0.7132, 0, 1.0194]], "relaxed_in": "r²SCAN", "starting_structure": "a calculated one from the Alexandria database"}, "values": {"filled_shells": {"Y 4d": {"electrons_per_atom": 2.1, "centre_eV": -1.09, "lower_mark_eV": -3.8, "upper_mark_eV": -0.3}, "Te 5s": {"electrons_per_atom": 1.6, "centre_eV": -12.44, "lower_mark_eV": -12.7, "upper_mark_eV": -11.1}, "Te 5p": {"electrons_per_atom": 4.4, "centre_eV": -4.24, "lower_mark_eV": -5.2, "upper_mark_eV": -2.2}}, "states_at_the_fermi_level_per_eV_per_atom": 0.66, "mean_states_per_eV_per_atom_in_ranges_from_the_fermi_level": {"−1.5 to 0 eV": 1.09, "−0.3 to 0 eV": 0.8, "0 to 0.3 eV": 0.83, "0 to 1.5 eV": 1.13}, "shares_at_the_fermi_level_percent": {"Y 4d": 88, "Te 5p": 2, "the rest": 11}, "states_at_the_fermi_level_per_eV_per_atom_of_its_element": {"Y 4d": 0.69, "Te 5s": 0.009, "Te 5p": 0.06}}, "ground_state": {"method": "r²SCAN", "program": "our DFT code", "energy_above_hull_meV_per_atom": 116, "magnetic_order": "ferrimagnetic"}, "notes_on_the_results": {"notes": ["Within 1.5 eV of the Fermi level the density of states, per eV and atom and averaged over about 0.1 eV, is highest (1.42) at −0.80 eV. It stays above half of that from −1.48 to −0.08 eV. Within 1.5 eV of the Fermi level it is lowest (0.58) at the lower end of that range.", "The remaining notes are on the crystal's structure and ground state.", "The crystal's relaxation moved far from the starting structure."]}, "run_times": {"this_property": ["Our DFT code, r²SCAN single point with density of states (6 atoms, 400 k-points, 2,592-point k-mesh for the density of states, spin-polarised): 9.1 min on 16 vCPUs (Intel Xeon)."]}}